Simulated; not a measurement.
{"formula": "Mg5MnO6", "space_group": "C2/m", "property": "relaxed structure and formation energy", "method": {"name": "r²SCAN+U (U = 1.7 eV on Mn)", "program": "dft", "known_error": "On oxides and halides with a U in our tests, it missed measured formation enthalpies by 0.03 eV per atom and volumes by 1% on average. Its competing phases and elements may have used any of our builds. Put on one zero, their energies agreed within 0.13 meV per atom in nine of ten, but about one magnetic run in fifty ended in another state."}, "notes": ["A learned potential took the relaxation's first steps, and DFT finished it. No distortion of lower symmetry was looked for, except any that an order of spins or orbitals brings, so the crystal may be unstable against one.", "The hull is built from a list of measured and predicted phases of these elements, in the same method. Most of those were relaxed by a learned potential and then loosely by DFT, which in a few left the potential's cell as it was.", "The energies of the metals with a U, and of O₂, F₂ and Cl₂, each have a shift that is fitted to measured formation enthalpies.", "A label such as Mg1 counts that element's sites, in the structure's order.", "The formation energy is relative to hcp Mg, Mn's fitted energy and O₂'s fitted energy.", "Its gap is called direct or indirect in the zone of the magnetic cell, which is twice as large as the crystal's primitive cell and folds its bands.", "In our tests on oxides of divalent Mn or Ni, the gap in r²SCAN with a U was mostly too narrow, by up to 1.8 eV.", "r²SCAN+U can choose the wrong magnetic order, or give one to a crystal that really has none."], "structure": {"cell": {"a": 5.209, "b": 9.019, "c": 5.207, "beta": 109.53}, "sites": [["Mg", "2a", 0, 0, 0], ["Mg", "4g", 0, 0.3334, 0], ["Mg", "4h", 0, 0.167, 0.5], ["Mn", "2d", 0, 0.5, 0.5], ["O", "4i", 0.2433, 0, 0.7576], ["O", "8j", 0.244, 0.1712, 0.2464]], "relaxed_in": "r²SCAN+U (U = 1.7 eV on Mn)", "before_relaxation": {"source": "a calculated one from the Alexandria database", "space_group": "C2/m", "cell": {"a": 5.273, "b": 9.123, "c": 5.271, "beta": 109.59}, "sites": [["Mg", "2a", 0, 0, 0], ["Mg", "4g", 0, 0.3334, 0], ["Mg", "4h", 0, 0.167, 0.5], ["Mn", "2d", 0, 0.5, 0.5], ["O", "4i", 0.2433, 0, 0.7578], ["O", "8j", 0.2441, 0.171, 0.2466]]}}, "values": {"formation_energy_eV_per_atom": -2.852, "energy_above_hull_meV_per_atom": 16, "band_gap_eV": 3.44, "gap_is_direct": true, "least_direct_gap_eV": 3.44, "density_g_per_cm3": 3.92, "volume_Å3_per_atom": 9.61, "magnetic_order": "antiferromagnetic", "kind_of_order_is_decided_in_this_method": true, "net_moment_μB_per_formula_unit": 0.0, "dimensions_of_bonding": 3, "is_polar": false, "nearest_neighbours_Å": {"Mg–O": 2.07, "Mn–O": 2.17}, "neighbours": {"Mg1": "6 O (2 at 2.07 and 4 at 2.13 Å) [MgO₆ octahedron]", "Mg2": "6 O (2 at 2.08, 2 at 2.12 and 2 at 2.14 Å) [MgO₆ octahedron]", "Mg3": "6 O (4 at 2.12 and 2 at 2.13 Å) [MgO₆ octahedron]", "Mn": "6 O (4 at 2.17 and 2 at 2.19 Å) [MnO₆ octahedron]", "O1": "5 Mg (1 at 2.07, 2 at 2.12 and 2 at 2.13 Å) and 1 Mn at 2.19 Å", "O2": "5 Mg at 2.08 to 2.14 Å and 1 Mn at 2.17 Å"}, "shortest_distances_of_other_pairs_Å": {"Mg–Mn": 3.0, "Mg–Mg": 3.0}, "lowest_mixture_of_other_formulas": [{"formula": "MgO", "space_group": "Fm-3m", "share_of_atoms": 0.833, "formation_energy_eV_per_atom": -3.047, "structure_is_from": "the Materials Project"}, {"formula": "MnO", "space_group": "Fm-3m", "share_of_atoms": 0.167, "formation_energy_eV_per_atom": -1.97, "structure_is_from": "the Materials Project"}], "energy_above_that_mixture_meV_per_atom": 16}, "notes_on_the_results": {"notes": ["Through their 6 O, Mg1 and Mg2 each share edges with 10 Mg and 2 Mn, and corners with 4 Mg (Mg–O–Mg 177°) and 2 Mn. Through its 6 O, Mg3 shares edges with 9 Mg and 3 Mn, and corners with 6 Mg (Mg–O–Mg 177°). Through its 6 O, Mn shares edges with 12 Mg, and corners with 6 Mg.", "Occupations of the d shells' natural orbitals, out of 1 for each spin, with U = 1.7 eV on Mn: Mn, majority 1.00 × 5 and minority 0.11, 0.10, 0.04 × 3."]}, "run_times": {"relaxation_and_ground_state": ["The learned potential PET-OMat, first guess at the structure, which DFT may not use (12 atoms): 8 s on 4 vCPUs (Intel Xeon).", "r²SCAN+U single point, 6 runs (spin-polarised): from 7 s (12 atoms, 60 k-points, light settings) to 27 s (12 atoms, 84 k-points) on 4 vCPUs, summing to 95 s.", "r²SCAN+U single point, 4 runs (spin-polarised): from 5 s (24 atoms, 32 k-points, light settings) to 14 s (24 atoms, 144 k-points) on 16 vCPUs (AMD EPYC), summing to 35 s.", "r²SCAN+U relaxation (12 atoms, 84 k-points, spin-polarised, 5 steps): 12 s on 16 vCPUs (AMD EPYC).", "r²SCAN+U single point with band energies, 2 runs (24 atoms, 144 k-points, spin-polarised): 16 s (bands at 31 k-points) and 17 s (bands at 78 k-points) on 16 vCPUs (AMD EPYC).", "Together these used 28 vCPU-minutes."]}}